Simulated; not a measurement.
{"formula": "KPbFe2Br8", "space_group": "C2/m", "property": "electric field gradients and quadrupole couplings", "method": {"name": "r²SCAN+U+rVV10 (U = 2.5 eV on Fe)", "program": "dft", "known_error": "In our tests on 74 crystals, none a known magnet or with a U, 83 quadrupole couplings lay typically 10% from the measured ones, but small ones can be far off, and in four salts with nearly degenerate d orbitals Fe's Mössbauer splittings were mostly 1.6 to 3 times too large."}, "notes": ["The gradients are for atoms at rest. Vzz is the tensor's principal value of largest size. A coupling is the size of eQVzz/h, for the isotope's tabulated quadrupole moment Q (Stone, IAEA, INDC(NDS)-0833, 2021). A site's number counts its element's sites in the structure's order.", "Spin–orbit coupling is left out, which can move the gradients at and beside Pb. In our tests it moved some heavy elements' by next to nothing, and Bi's in Bi₂Se₃ by over half.", "We haven't compared a gradient at Pb with measurement, so the known error doesn't cover it.", "The gradients are those of the magnetic state, whose order, uneven filling of the orbitals or slight distortion can give a site a gradient or an asymmetry that the structure's symmetry forbids. Where it makes a site's atoms differ, the largest is given. An NQR line leaves out the hyperfine field of that order, which would split it.", "The remaining notes are on the crystal's structure and ground state.", "In our tests on five chlorides and bromides, the gap in r²SCAN with a U was up to 1.5 eV too narrow.", "r²SCAN+U+rVV10 can choose the wrong magnetic order, or give one to a crystal that really has none."], "caution": "Some of these results are doubtful; see the notes after them.", "values": {"sites": {"K": {"Vzz_1e21_V_per_m2": -1.41, "asymmetry": 0.37, "isotope": "39K", "quadrupole_coupling_size_MHz": 2.05, "highest_NQR_line_MHz": 1.05}, "Pb": {"Vzz_1e21_V_per_m2": 5.85, "asymmetry": 0.74}, "Fe": {"Vzz_1e21_V_per_m2": -7.64, "asymmetry": 0.57}, "Br1": {"Vzz_1e21_V_per_m2": -18.8, "asymmetry": 0.92, "Vzz_axis": "along b", "isotope": "79Br", "quadrupole_coupling_size_MHz": 141, "highest_NQR_line_MHz": 79.5}, "Br2": {"Vzz_1e21_V_per_m2": 20.6, "asymmetry": 0.08, "Vzz_axis": "towards a neighbouring Fe", "isotope": "79Br", "quadrupole_coupling_size_MHz": 154, "highest_NQR_line_MHz": 76.9}, "Br3": {"Vzz_1e21_V_per_m2": 15.8, "asymmetry": 0.63, "isotope": "79Br", "quadrupole_coupling_size_MHz": 118, "highest_NQR_line_MHz": 62.8}}}, "structure": {"cell": {"a": 10.715, "b": 7.81, "c": 9.831, "beta": 95.79}, "sites": [["K", "2a", 0, 0, 0], ["Pb", "2c", 0, 0, 0.5], ["Fe", "4i", 0.3939, 0, 0.7339], ["Br", "4i", 0.2798, 0, 0.5097], ["Br", "4i", 0.304, 0, 0.9429], ["Br", "8j", 0.0313, 0.2514, 0.7351]], "relaxed_in": "r²SCAN+U+rVV10 (U = 2.5 eV on Fe)", "starting_structure": "a calculated one from the Alexandria database"}, "ground_state": {"method": "r²SCAN+U+rVV10", "program": "dft", "energy_above_hull_meV_per_atom": 95, "magnetic_order": "antiferromagnetic"}, "notes_on_the_results": {"notes": ["By Löwdin's projections, Br1's p orbital along the axis of Vzz holds 1.93 electrons, and the two across it 1.77 each on average; Br2's p orbital along the axis of Vzz holds 1.75 electrons, and the two across it 1.92 each on average; Br3's p orbital along the axis of Vzz holds 1.74 electrons, and the two across it 1.88 each on average. These counts move charge from anions to cations, so they compare only between sites with like neighbours, and to about 0.03 electron. In our tests an imbalance of under 0.2 electron followed the gradient poorly.", "Where the asymmetry is near 1, Vzz's sign and axis say little.", "The remaining notes are on the crystal's structure and ground state.", "The electrons with a U may settle in several states, and this is the lowest that a search found in this cell."]}, "run_times": {"this_property": ["r²SCAN+U+rVV10 single point with electric field gradients, 2 runs (24 atoms, spin-polarised): 3.8 min (112 k-points) and 51 min (250 k-points) on 16 vCPUs (Intel Xeon).", "r²SCAN+U+rVV10 single point (24 atoms, 128 k-points, spin-polarised): 10 min on 16 vCPUs (Intel Xeon).", "Together these used 17 vCPU-hours."]}}